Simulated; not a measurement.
{"formula": "BaPtIn3", "space_group": "I4mm", "property": "plasma frequency and Fermi velocity", "method": {"name": "r²SCAN", "program": "The DFT code and BoltzTraP2 26.3.1", "known_error": "In our tests on 28 metals, its plasma frequencies missed the measured ones by 13% in the median and were mostly too high, most of all in the magnets Fe and FeSn, at 1.7 and 2.6 times the measured."}, "notes": ["BoltzTraP2 interpolated the bands from 351 irreducible k-points. The sums over the Fermi surface are at 300 K, without spin–orbit coupling. The plasma frequency is Drude's, unscreened. All electrons are taken to have one mean free path λ, which isn't calculated. Correlations that make electrons heavier are left out."], "caution": "The crystal's structure or ground state is in some doubt; see the notes after the results.", "values": {"plasma_frequency_eV": 4.81, "rms_fermi_velocity_1e5_m_per_s": 7.02, "resistivity_times_mean_free_path_1e-16_ohm_m2": 15.9, "lowest_plasma_frequency_eV": 4.2, "highest_plasma_frequency_eV": 5.09, "resistivity_times_mean_free_path_along_best_axis_1e-16_ohm_m2": 13.7, "resistivity_times_mean_free_path_along_worst_axis_1e-16_ohm_m2": 23.0}, "structure": {"cell": {"a": 4.807, "c": 11.688}, "sites": [["Ba", "2a", 0, 0, 0], ["Pt", "2a", 0, 0, 0.3714], ["In", "2a", 0, 0, 0.6004], ["In", "4b", 0, 0.5, 0.26]], "relaxed_in": "r²SCAN", "starting_structure": "a calculated one from the Materials Project"}, "ground_state": {"method": "r²SCAN", "program": "dft", "energy_above_hull_meV_per_atom": 11, "magnetic_order": "none"}, "notes_on_the_results": {"notes": ["The plasma frequency is 5.09 eV in the ab plane and 4.20 along c, with a root mean square of 4.81. On their own k-mesh, these sums have 0.49 states per eV and atom at the Fermi level.", "The resistivity times λ is 13.7 × 10⁻¹⁶ Ω m² in the ab plane and 23.0 along c, with a harmonic mean of 15.9.", "The remaining notes are on the crystal's structure and ground state.", "The crystal lies 11 meV per atom above another structure of this formula, one built by analogy with a form of BaPdPtIn₂, in space group P4/nmm."]}, "run_times": {"this_property": ["r²SCAN single point with band energies, 2 runs (5 atoms, 400 k-points): 17 s (bands at 60 k-points) and 27 s (bands at 153 k-points) on 4 vCPUs (AMD EPYC).", "r²SCAN single point with band energies, 3 runs (5 atoms, 400 k-points): from 14 s to 18 s (both of those: bands at 320 k-points) on 16 vCPUs (AMD EPYC), summing to 49 s.", "BoltzTraP2, band interpolation and Boltzmann transport, 3 runs (5 atoms): from 7 s (3 bands, 60 irreducible k-points) to 9 s (3 bands, 351 irreducible k-points) on 4 vCPUs (AMD EPYC), summing to 24 s.", "Together these used 18 vCPU-minutes."]}}